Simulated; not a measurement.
{"formula": "GaSn5", "space_group": "Cmmm", "property": "plasma frequency and Fermi velocity", "method": {"name": "r²SCAN", "program": "The DFT code and BoltzTraP2 26.3.1", "known_error": "In our tests on 28 metals, its plasma frequencies missed the measured ones by 13% in the median and were mostly too high, most of all in the magnets Fe and FeSn, at 1.7 and 2.6 times the measured."}, "notes": ["BoltzTraP2 interpolated the bands from 11506 irreducible k-points. The sums over the Fermi surface are at 300 K, without spin–orbit coupling. The plasma frequency is Drude's, unscreened. All electrons are taken to have one mean free path λ, which isn't calculated. Correlations that make electrons heavier are left out.", "The remaining notes are on the crystal's structure and ground state.", "r²SCAN puts grey tin, the reference for Sn, about 0.1 eV per atom too far below white tin, the metal (against the real difference in Mehl et al., arXiv:2010.07168). So a metal's formation energy can be about 0.1 eV too high for each Sn atom, as our fit to measured intermetallics also finds, with a wide scatter. That changes its energy above the hull only where elemental Sn is a competing phase."], "values": {"plasma_frequency_eV": 9.91, "rms_fermi_velocity_1e5_m_per_s": 13.8, "resistivity_times_mean_free_path_1e-16_ohm_m2": 7.19, "lowest_plasma_frequency_eV": 9.5, "highest_plasma_frequency_eV": 10.39, "resistivity_times_mean_free_path_along_best_axis_1e-16_ohm_m2": 6.63, "resistivity_times_mean_free_path_along_worst_axis_1e-16_ohm_m2": 7.8}, "structure": {"cell": {"a": 5.175, "b": 14.538, "c": 4.115}, "sites": [["Ga", "2a", 0, 0, 0], ["Sn", "2c", 0.5, 0, 0.5], ["Sn", "4i", 0, 0.324, 0], ["Sn", "4j", 0, 0.1488, 0.5]], "relaxed_in": "r²SCAN", "starting_structure": "a calculated one from the Alexandria database"}, "ground_state": {"method": "r²SCAN", "program": "dft", "energy_above_hull_meV_per_atom": 224, "magnetic_order": "none"}, "notes_on_the_results": {"notes": ["The plasma frequency is 10.39 eV along b, 9.83 along a and 9.50 along c, with a root mean square of 9.91. On their own k-mesh, these sums have 0.51 states per eV and atom at the Fermi level.", "The resistivity times λ is 6.63 × 10⁻¹⁶ Ω m² along b, 7.24 along a and 7.80 along c, with a harmonic mean of 7.19."]}, "run_times": {"this_property": ["r²SCAN single point with band energies (6 atoms, 280 k-points, bands at 98 k-points): 9 s on 4 vCPUs (AMD EPYC).", "r²SCAN single point with band energies, 15 runs (6 atoms, 280 k-points): from 8 s (bands at 240 k-points) to 27 s (bands at 2,301 k-points) on 16 vCPUs, summing to 4.5 min.", "BoltzTraP2, band interpolation and Boltzmann transport, 4 runs (6 atoms, 9 bands): from 16 s (570 irreducible k-points) to 24 s (1,540 irreducible k-points) on 4 vCPUs (Intel Xeon), summing to 75 s.", "BoltzTraP2, band interpolation and Boltzmann transport, 2 runs (6 atoms, 9 bands): 66 s (4,192 irreducible k-points) and 8.2 min (11,506 irreducible k-points) on 32 vCPUs (AMD EPYC).", "Together these used 6.3 vCPU-hours."]}}